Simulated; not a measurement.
{"formula": "Cu3PtO6", "space_group": "R3", "property": "lattice thermal conductivity", "of": {"temperature_K": 600}, "method": {"name": "the phonons' Boltzmann equation with three-phonon, four-phonon and isotope scattering but none by electrons or spins, and wave-like tunnelling between branches, on forces from r²SCAN", "program": "The DFT code, phono3py 4.13 and FourPhonon 1.3, with our own scripts for the force constants", "known_error": "In our test on six metals, against the lattice's part in published calculations that have the electrons' scattering, three came within 15% and three were about 2 to 4 times too high, and four carbides and nitrides that we checked for their high values were 4 to 9 times too high."}, "notes": ["The crystal is taken as perfectly ordered, and any mixing of its elements on one kind of site, as in a solid solution, would usually lower the conductivity, and greatly if their masses differ widely.", "The conductivity is a mean over directions, for the perfect lattice as it is at 0 K, whether or not that survives to this temperature.", "The force constants were fitted to the forces in 70 randomly displaced supercells, without the long-range forces of Born charges, which need a gap.", "In r²SCAN the crystal has no gap, or one of under 0.1 eV. Heat that electrons carry, which is most of a good metal's, is left out, and so is their scattering of phonons. In our test, InAs, InSb and black phosphorus, whose calculated gaps are under 0.1 eV, came within 13% of their measured conductivities. Cu, TiC and θ-TaN came within 15% of the lattice's part in published calculations that have that scattering, but W was 4 times as high. Al was about 2 to 3.5 times as high as published even without it. TiN, HfN, TaC and NbC, which were checked for their high values, were 4 to 9 times as high as published lattice parts.", "The strongest bonds set the cubic forces' share, which says little of a loosely held atom.", "The carriers' medians are weighted by the heat that each mode carries, and that of the free path needn't be the product of the other two. These medians follow whichever modes still carry the heat, so more scattering can raise them.", "Branches are counted from the lowest at each wavevector.", "The phonons' mesh has 1,089 wavevectors, and a listed mode's share of the heat is that of all its equivalent wavevectors together. The modes nearest Γ also stand for the longer waves that the mesh misses, so their shares, and those of the lowest frequencies, depend on the mesh.", "Tunnelling between branches is in the conductivity, and is left out of the shares of the heat and of the medians.", "An element's sites are numbered in the order in which the structure lists them.", "The heat capacity and the diffusivity too are the vibrations' alone.", "The supercells' electrons are smeared by 0.2 eV, which weakens any anomaly that comes from the Fermi surface.", "Wavevectors q are in the reciprocal axes of the conventional cell.", "The values leave out spin–orbit coupling.", "The remaining notes are on the crystal's structure and ground state.", "Without a U, r²SCAN can turn an insulating oxide or halide with moments into a metal.", "r²SCAN can give a metal moments that are too large, or that the real one lacks, and can choose the wrong order."], "caution": "Some of these results are doubtful; see the notes after them.", "values": {"conductivity_W_per_m_K": 4.5, "conductivity_by_axis_W_per_m_K": {"a": 4.5, "b": 4.5, "c": 4.5}, "isotopically_pure_conductivity_W_per_m_K": 4.5, "conductivity_in_100_nm_grains_W_per_m_K": 3.5, "conductivity_by_axis_within_one_100_nm_grain_W_per_m_K": {"a": 3.5, "b": 3.5, "c": 3.4}, "frequency_below_which_heat_is_carried_in_100_nm_grains_cm-1": {"50%": 83, "90%": 208}, "percent_of_heat_by_the_lowest_three_branches_in_100_nm_grains": 82, "lattice_thermal_diffusivity_mm2_per_s": 1.2, "isochoric_heat_capacity_MJ_per_m3_K": 3.87, "heat_carriers": {"median_free_path_nm": 17, "median_speed_km_per_s": 3.0, "median_lifetime_ps": 4.9, "percent_of_heat_capacity_that_carries_half_the_heat": 0.85}, "frequency_below_which_heat_is_carried_cm-1": {"50%": 71, "90%": 186}, "percent_of_heat_by_frequency_cm-1": {"0 to 25": 5, "25 to 50": 29, "50 to 75": 19, "75 to 100": 19, "100 to 125": 10, "125 to 150": 4, "150 to 175": 2, "175 to 200": 2, "200 to 225": 3, "225 to 250": 2, "over 250": 4}, "percent_of_heat_by_branch": {"1": 19, "2": 37, "3": 30, "4": 1, "5": 1, "6": 1, "7 to 30": 10}, "modes_that_carry_the_most_heat": [{"branch": 3, "at": "q = (1/11, 0, 0)", "equivalent_wavevectors": 6, "frequency_cm-1": 43, "speed_km_per_s": 6.0, "lifetime_ps": 24, "percent_of_heat": 7.9}, {"branch": 2, "at": "q = (1/11, 0, 1/3)", "equivalent_wavevectors": 6, "frequency_cm-1": 33, "speed_km_per_s": 3.1, "lifetime_ps": 45, "percent_of_heat": 4.0}, {"branch": 3, "at": "q = (0, 0, 1/3)", "equivalent_wavevectors": 2, "frequency_cm-1": 48, "speed_km_per_s": 5.7, "lifetime_ps": 28, "percent_of_heat": 3.8}, {"branch": 2, "at": "q = (1/11, 0, 0)", "equivalent_wavevectors": 6, "frequency_cm-1": 22, "speed_km_per_s": 3.3, "lifetime_ps": 32, "percent_of_heat": 3.2}, {"branch": 2, "at": "q = (0, 1/11, 1/3)", "equivalent_wavevectors": 6, "frequency_cm-1": 33, "speed_km_per_s": 3.1, "lifetime_ps": 28, "percent_of_heat": 2.5}, {"branch": 3, "at": "q = (1/11, 0, 1/3)", "equivalent_wavevectors": 6, "frequency_cm-1": 62, "speed_km_per_s": 5.6, "lifetime_ps": 6.5, "percent_of_heat": 1.9}, {"branch": 1, "at": "q = (0, 1/11, 1/3)", "equivalent_wavevectors": 6, "frequency_cm-1": 27, "speed_km_per_s": 3.4, "lifetime_ps": 17, "percent_of_heat": 1.9}, {"branch": 3, "at": "q = (1/11, 1/11, 0)", "equivalent_wavevectors": 6, "frequency_cm-1": 73, "speed_km_per_s": 5.7, "lifetime_ps": 7.5, "percent_of_heat": 1.9}], "heat_capacity_weighted_anharmonic_linewidth_percent_of_frequency": 3.8, "cubic_forces_at_classical_thermal_displacements_percent_of_harmonic": 22, "four_phonon_percent_of_heat_carrying_phonons_scattering": 8, "tunnelling_percent_of_conductivity": 10}, "structure": {"cell": {"a": 5.047, "c": 13.603}, "sites": [["Cu", "3a", 0, 0, 0], ["Cu", "3a", 0, 0, 0.2007], ["Cu", "3a", 0, 0, 0.4927], ["Pt", "3a", 0, 0, 0.6919], ["O", "9b", 0.0071, 0.6993, 0.5967], ["O", "9b", 0.0285, 0.3613, 0.7627]], "relaxed_in": "r²SCAN", "starting_structure": "a calculated one from the Alexandria database"}, "ground_state": {"method": "r²SCAN", "program": "dft", "energy_above_hull_meV_per_atom": 52, "magnetic_order": "antiferromagnetic"}, "notes_on_the_results": {"notes": ["The forces are those of the antiferromagnetic state that was calculated, at 0 K. Its spins then have less symmetry than the crystal, so the fit averages the force constants over their domains, and misses the harmonic forces by 2.9%. Heat that the spins carry is left out, and so is their scattering of phonons. That scattering would lower the lattice's part, above all where the spins are disordered.", "The conductivity would be 8% higher without four-phonon scattering, and 1% lower in the relaxation-time approximation.", "Our own correction for the longest sound waves, which phono3py's mesh samples poorly, gives 11% of the conductivity.", "The grains' walls are taken to scatter every phonon. The conductivity in grains includes 0.44 W/(m K) of tunnelling, which was calculated again with the walls' scattering added to the modes' widths. The values by axis within one grain include tunnelling.", "Tunnelling isn't calculated again for the mean values without four-phonon scattering and with one isotope of each element, but is held at 0.44 W/(m K).", "By the fitted force constants, the lowest optical mode at Γ is 165 cm⁻¹, moving the atoms mostly along c, with 78% of its kinetic energy on Cu (41% on Cu2 and 23% on Cu1) and 19% on Pt; and the lowest mode of the waves that double the cell, at q = (0, 0, 3/2), is 74 cm⁻¹, moving the atoms mostly perpendicular to c, with 57% of its kinetic energy on Pt, 23% on Cu (19% on Cu1) and 19% on O (10% on O2). A mode can be low because its atoms are heavy, so these shares needn't show which atom is held most loosely.", "A separate calculation of its harmonic spectrum, by frozen waves, found no imaginary mode at its own wavevectors.", "The remaining notes are on the crystal's structure and ground state.", "In its magnetic order, a distortion strains the crystal by up to 1.5% and shifts atoms by up to 0.04 Å, which is averaged out in the structure that is given."]}, "run_times": {"this_property": ["Drawing of randomly displaced supercells: 2 s on 4 vCPUs (Intel Xeon).", "r²SCAN single point, 74 runs (spin-polarised): from 40 s (60 atoms, 36 k-points) to 3.7 min (100 atoms, 3×3×3 k-mesh) on 16 vCPUs, summing to 2.4 h.", "phono3py and FourPhonon, phonon Boltzmann transport with three-phonon scattering and randomly sampled four-phonon processes, after a fit of force constants to given forces (10 atoms, 1,089 three-phonon q-points): 7.7 min on 16 vCPUs (AMD EPYC).", "Together these used 41 vCPU-hours."]}}